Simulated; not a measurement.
{"formula": "C19H18N2", "space_group": "P-1", "property": "Bader charges", "method": {"name": "r²SCAN+rVV10, with Bader's analysis of the density", "program": "our DFT code", "known_error": "In our tests on over 100 crystals, our DFT code's and VASP's mean charges of an element differed by 0.01 e in the median, and by about 0.3 e at most, in perchlorates, where our DFT code's match a calculation with all the electrons."}, "notes": ["Sites are numbered by element in the order of the structure's list, and are given only where an element's atoms differ by 0.05 e or more.", "A Bader charge is not an oxidation state: in a salt it's usually smaller, and in an alloy it also counts how the atoms share the space.", "Our own script averages the atoms' charges, and gives any maximum of the density on a bond between two like atoms of a non-metal or metalloid to those atoms.", "The remaining notes are on the crystal's structure and ground state.", "In a crystal of molecules, the gap in r²SCAN+rVV10 was typically 35 to 45% narrower than by G₀W₀ in our tests."], "values": {"mean_charges_e": {"C": 0.1, "H": 0.04, "N": -1.29}, "charges_of_unlike_sites_e": {"C1": -0.02, "C2": -0.01, "C3": -0.04, "C4": -0.02, "C5": -0.02, "C6": -0.03, "C7": 0.0, "C8": 0.0, "C9": 0.39, "C10": -0.02, "C11": -0.03, "C12": 0.6, "C13": -0.05, "C14": 0.51, "C15": -0.04, "C16": 0.73, "C17": -0.04, "C18": -0.06, "C19": -0.05, "H1": 0.06, "H2": 0.04, "H3": 0.02, "H4": 0.04, "H5": 0.03, "H6": 0.01, "H7": 0.05, "H8": 0.02, "H9": 0.04, "H10": 0.06, "H11": 0.06, "H12": 0.04, "H13": 0.07, "H14": 0.06, "H15": 0.02, "H16": 0.03, "H17": 0.08, "H18": 0.04}, "mean_basin_volumes_Å3": {"C": 10.2, "H": 6.9, "N": 16.5}}, "structure": {"cell": {"a": 7.336, "b": 9.382, "c": 11.071, "alpha": 80.15, "beta": 75.38, "gamma": 76.55}, "sites": [["C", "2i", 0.0787, 0.163, 0.124], ["C", "2i", 0.0937, 0.7927, 0.9328], ["C", "2i", 0.1129, 0.6714, 0.024], ["C", "2i", 0.2286, 0.8699, 0.3731], ["C", "2i", 0.2293, 0.3091, 0.3614], ["C", "2i", 0.2394, 0.5986, 0.4327], ["C", "2i", 0.2434, 0.3292, 0.4893], ["C", "2i", 0.2489, 0.7323, 0.4641], ["C", "2i", 0.2419, 0.8738, 0.8939], ["C", "2i", 0.2524, 0.4691, 0.5186], ["C", "2i", 0.2507, 0.2127, 0.5827], ["C", "2i", 0.2699, 0.2326, 0.7021], ["C", "2i", 0.2756, 0.7383, 0.5852], ["C", "2i", 0.2764, 0.4774, 0.6411], ["C", "2i", 0.2758, 0.6285, 0.0742], ["C", "2i", 0.2731, 0.1107, 0.8037], ["C", "2i", 0.2893, 0.6145, 0.6712], ["C", "2i", 0.4043, 0.8315, 0.9462], ["C", "2i", 0.4222, 0.7087, 0.0356], ["H", "2i", -0.002, 0.6096, 0.0559], ["H", "2i", 0.0348, 0.1476, 0.2264], ["H", "2i", 0.0893, 0.9431, 0.402], ["H", "2i", 0.1049, 0.3841, 0.3331], ["H", "2i", 0.1664, 0.0573, 0.0962], ["H", "2i", 0.1673, 0.2469, 0.0958], ["H", "2i", 0.2202, 0.5938, 0.3397], ["H", "2i", 0.2161, 0.1966, 0.3586], ["H", "2i", 0.2379, 0.845, 0.2788], ["H", "2i", 0.2425, 0.1038, 0.5666], ["H", "2i", 0.2845, 0.8426, 0.6111], ["H", "2i", 0.2906, 0.5305, 0.1416], ["H", "2i", 0.3082, 0.6183, 0.7645], ["H", "2i", 0.3128, 0.1326, 0.8869], ["H", "2i", 0.3398, 0.9319, 0.3687], ["H", "2i", 0.3577, 0.3311, 0.2913], ["H", "2i", 0.451, 0.3256, 0.9248], ["H", "2i", 0.4811, 0.1066, 0.0879], ["N", "2i", 0.2276, 0.9895, 0.7968], ["N", "2i", 0.2864, 0.3596, 0.7309]], "relaxed_in": "r²SCAN+rVV10", "starting_structure": "a measured one from the Crystallography Open Database"}, "ground_state": {"method": "r²SCAN+rVV10", "program": "our DFT code", "energy_above_hull_meV_per_atom": 150, "magnetic_order": "none"}, "notes_on_the_results": {"notes": ["The remaining notes are on the crystal's structure and ground state.", "Its volume ends 8% smaller than in the measured structure from which it began. The calculation leaves out thermal and zero-point expansion."]}, "run_times": {"this_property": ["Our DFT code, r²SCAN+rVV10 single point with Bader charges (78 atoms, 60 k-points): 65 s on 16 vCPUs (Intel Xeon)."]}}